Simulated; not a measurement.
{"formula": "YMnInTe3", "space_group": "Cmcm", "property": "effective masses", "method": {"name": "r²SCAN+rVV10 without spin–orbit coupling or phonons, as the bare bands' conductivity masses, averaged over each edge's carriers at 300 K", "program": "The DFT code and BoltzTraP2 26.3.1", "known_error": "We have no test on magnets, whose masses depend strongly on the functional."}, "notes": ["A carrier's mass is the harmonic mean over directions.", "The distance to the next band is the least at one k-point, among the states within 0.1 eV of the edge.", "The masses are averaged over magnetic domains.", "Spin–orbit coupling on its heavy atoms can change the masses markedly.", "The moments are held in their order, which a real crystal may have lost at 300 K. Another order, even of nearly the same energy, can halve or double a heavy mass.", "The remaining notes are on the crystal's structure and ground state.", "Without a U, the gap in r²SCAN+rVV10 of a compound with moments on an open d shell can be several times too narrow.", "r²SCAN+rVV10 can choose the wrong magnetic order, or give one to a crystal that really has none."], "values": {"electron_mass_mₑ": 1.3, "electron_masses_by_direction_mₑ": {"along c": 0.92, "along b": 1.6, "along a": 1.9}, "electron_density_of_states_mass_mₑ": 3.4, "effective_density_of_conduction_states_at_300_K_per_cm3": 1.6e+20, "distance_to_the_next_conduction_band_of_its_spin_eV": 0.0, "hole_mass_mₑ": 0.62, "hole_masses_by_direction_mₑ": {"along a": 0.39, "along b": 0.72, "along c": 1.1}, "hole_density_of_states_mass_mₑ": 1.1, "effective_density_of_valence_states_at_300_K_per_cm3": 2.8e+19, "distance_to_the_next_valence_band_of_its_spin_eV": 0.31}, "structure": {"cell": {"a": 4.351, "b": 15.004, "c": 11.546}, "sites": [["Y", "4a", 0, 0, 0], ["Mn", "4c", 0, 0.4632, 0.25], ["In", "4c", 0, 0.7565, 0.25], ["Te", "4c", 0, 0.0748, 0.25], ["Te", "8f", 0, 0.3614, 0.0584]], "relaxed_in": "r²SCAN+rVV10", "starting_structure": "a calculated one from the Open Quantum Materials Database"}, "ground_state": {"method": "r²SCAN+rVV10", "program": "dft", "energy_above_hull_meV_per_atom": 31, "magnetic_order": "antiferromagnetic"}, "notes_on_the_results": {"notes": ["Two bands of one spin meet at the conduction bottom, to within 5 meV.", "The magnetic cell is twice as large as the crystal's primitive cell. That folds the bands, so the next band can be the same one, brought from another wavevector."]}, "run_times": {"this_property": ["r²SCAN+rVV10 single point with band energies, 7 runs (24 atoms, 60 k-points, spin-polarised): from 37 s (bands at 2 k-points) to 9.0 min (bands at 252 k-points) on 16 vCPUs, summing to 27 min.", "BoltzTraP2, band interpolation and Boltzmann transport (24 atoms, 18 bands, 505 irreducible k-points): 28 s on 4 vCPUs (AMD EPYC).", "Together these used 7.2 vCPU-hours."]}}